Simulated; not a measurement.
{"formula": "Ba6Sb2I3Cl", "space_group": "C2/m", "property": "Mössbauer parameters", "of": {"nucleus": "121Sb"}, "method": {"name": "r²SCAN+rVV10", "program": "dft", "known_error": "In our tests its isomer shifts missed 16 measured ones by 0.5 mm/s on average, and its quadrupole couplings missed 83 measured ones of various elements, three of them Sb's, by 10% in the median."}, "notes": ["The parameters are for atoms at rest. Velocities are for the γ ray of 37.13 keV. The coupling is eQVzz, for the ground level's tabulated quadrupole moment Q of −543 mb (Stone, IAEA, INDC(NDS)-0833, 2021).", "The isomer shift is against InSb, from the density at the nucleus by a straight line that is fitted to the measured shifts of 16 sites. In our tests that line put InSb itself at +0.47 mm/s, and not at zero. How well it ranks similar crystals hasn't been tested.", "Spin–orbit coupling is left out, which can move the gradients at and beside Sb and I. In our tests it moved some heavy elements' by next to nothing, and Bi's in Bi₂Se₃ by over half."], "structure": {"cell": {"a": 21.497, "b": 4.954, "c": 9.735, "beta": 105.39}, "sites": [["Ba", "4i", 0.158, 0, 0.5883], ["Ba", "4i", 0.173, 0, 0.0673], ["Ba", "4i", 0.4982, 0, 0.2665], ["Sb", "4i", 0.339, 0, 0.1787], ["I", "2a", 0, 0, 0], ["I", "4i", 0.3305, 0, 0.6681], ["Cl", "2c", 0, 0, 0.5]], "relaxed_in": "r²SCAN+rVV10", "starting_structure": "a calculated one from the Alexandria database"}, "values": {"sites": {"Sb": {"isomer_shift_mm_per_s": 1.09, "quadrupole_coupling_mm_per_s": 1.5, "Vzz_1e21_V_per_m2": -3.42, "asymmetry": 0.6, "Vzz_axis": "along b"}}}, "ground_state": {"method": "r²SCAN+rVV10", "program": "dft", "energy_above_hull_meV_per_atom": 40, "magnetic_order": "none"}, "notes_on_the_results": {"notes": ["By Löwdin's projections, Sb's valence shell holds 1.50 s and 3.98 p electrons, of which the p orbital along the axis of Vzz holds 1.33 electrons, and the two across it 1.33 each on average. These counts move charge from anions to cations, so they compare only between sites with like neighbours, and to about 0.03 electron. In our tests an imbalance of under 0.2 electron followed the gradient poorly. In a few test crystals an s electron was worth about −19 mm/s of shift, and a p electron +1."]}, "run_times": {"this_property": ["r²SCAN+rVV10 single point with electric field gradients, 2 runs (12 atoms): 11 s (200 k-points) and 56 s (450 k-points) on 16 vCPUs.", "r²SCAN+rVV10 single point (12 atoms, 200 k-points): 30 s on 16 vCPUs (Intel Xeon).", "Together these used 26 vCPU-minutes."]}}